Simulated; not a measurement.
{"formula": "ZnCr2TiO6", "space_group": "R3", "property": "dielectric response", "method": {"name": "r²SCAN+U (U = 1 eV on Cr and 1.4 eV on Ti) finite displacements for the vibrations and the Born charges, by forces and Berry phases, and HSE06 perturbation theory for the electronic permittivity, at 0 K, in its magnetic order", "program": "dft", "known_error": "In our tests of this method on magnetic insulators in which HSE06 gave a value, most of them with a U, the electronic permittivity was typically 5% from the measured one (12 crystals, whose mean errors reached 10%), and the static one typically 7% (15, many measured at room temperature, whose mean errors reached 21%)."}, "notes": ["Perturbation theory here doesn't take r²SCAN with spin, so the electronic permittivity is HSE06's, on the same structure.", "The indices and the reflectance, at normal incidence, hold well below the gap and above the vibrations, and the polarisability is by Clausius and Mossotti's relation. A single permittivity is a mean over directions, and the single index and the reflectance follow from the mean electronic permittivity. The principal indices are listed lowest first, and the birefringence is their spread.", "Tensors have x along a and y in the plane of a and b, and a Born tensor is that of the atom at its site's listed position, with a row for each direction of the field. An element's sites are numbered in the structure's order.", "The listed frequencies are harmonic, at Γ and transverse, with each degenerate set given once. Stability away from Γ wasn't calculated.", "The static permittivity is for a cell that keeps its shape, so it leaves out any part from a piezoelectric strain.", "The remaining notes are on the crystal's structure and ground state.", "In our tests on oxides, the gap in r²SCAN with a U missed measured ones by 0.5 eV on average, and was about as often too wide as too narrow.", "r²SCAN+U can choose the wrong magnetic order, or give one to a crystal that really has none."], "structure": {"cell": {"a": 5.045, "c": 13.645}, "sites": [["Zn", "3a", 0, 0, 0], ["Cr", "3a", 0, 0, 0.2161], ["Cr", "3a", 0, 0, 0.7173], ["Ti", "3a", 0, 0, 0.5135], ["O", "9b", -0.0013, 0.3151, 0.1249], ["O", "9b", 0.0484, 0.6854, 0.2863]], "relaxed_in": "r²SCAN+U (U = 1 eV on Cr and 1.4 eV on Ti)", "starting_structure": "a calculated one from the Alexandria database"}, "values": {"static_permittivity": 15.4, "electronic_permittivity": 5.05, "ionic_permittivity": 10.4, "refractive_index": 2.25, "principal_refractive_indices": [2.206, 2.267, 2.267], "birefringence": 0.061, "reflectance_below_the_gap": 0.147, "electronic_polarisability_Å3_per_formula_unit": 13.7, "static_permittivity_tensor": [[14.0, 0, 0], [0, 14.0, 0], [0, 0, 18.2]], "electronic_permittivity_tensor": [[5.14, 0, 0], [0, 5.14, 0], [0, 0, 4.87]], "born_charges_e": [{"site": "Zn", "mean": 2.48, "tensor": [[2.51, 0.25, 0], [-0.25, 2.51, 0], [0, 0, 2.42]]}, {"site": "Cr1", "mean": 3.14, "tensor": [[3.41, -0.07, 0], [0.07, 3.41, 0], [0, 0, 2.59]]}, {"site": "Cr2", "mean": 3.34, "tensor": [[3.02, 0.01, 0], [-0.01, 3.02, 0], [0, 0, 3.97]]}, {"site": "Ti", "mean": 5.08, "tensor": [[5.44, -0.07, 0], [0.07, 5.44, 0], [0, 0, 4.36]]}, {"site": "O1", "mean": -2.43, "tensor": [[-2.21, -0.3, -0.93], [-0.24, -2.92, -0.32], [-1.05, -0.45, -2.15]]}, {"site": "O2", "mean": -2.25, "tensor": [[-2.68, 0.35, -0.19], [0.37, -1.78, 0.51], [-0.16, 0.58, -2.29]]}], "infrared_active_frequencies_cm-1": [121, 201, 252, 277, 300, 349, 358, 409, 410, 434, 474, 495, 499, 531, 570, 604, 637, 685], "permittivity_that_each_adds": [1.68, 0.74, 0.51, 0.61, 0.14, 0.84, 0.28, 0.0, 0.35, 0.34, 2.01, 0.72, 0.98, 0.29, 0.72, 0.08, 0.04, 0.02], "other_optical_frequencies_cm-1": [], "highest_polar_longitudinal_frequency_cm-1": 764}, "ground_state": {"method": "r²SCAN+U", "program": "dft", "energy_above_hull_meV_per_atom": 70, "magnetic_order": "ferromagnetic"}, "notes_on_the_results": {"notes": ["Of the 10.4 that the ions add to the mean permittivity, 2.01 comes from the vibration at 474 cm⁻¹ (kinetic energy 81% O and 11% Cr), 1.68 from that at 121 cm⁻¹ (75% Zn and 13% O) and 0.98 from that at 499 cm⁻¹ (90% O). The polar vibrations' mean frequency, weighted by what each adds and taken over inverse squares, is 238 cm⁻¹.", "The lowest optical vibration's kinetic energy is 75% Zn and 13% O, and the highest one's 99% O.", "For comparison, the crystal was relaxed again and calculated wholly in PBEsol, with a U of 2.8 eV on Cr. Its volume there is 0.8% smaller. Its gap on the k-mesh is then 2.17 eV. That gives a mean electronic permittivity of 6.37 and a static one of 16.8, with the lowest vibration at 114 cm⁻¹. That relaxation, and any run in PBEsol with phonons or Berry phases, count in this record's times, but not in its values."]}, "run_times": {"this_property": ["r²SCAN+U finite-difference Γ-point phonons with their ground state (10 atoms, 162 k-points, spin-polarised): 2.4 min on 16 vCPUs (Intel Xeon).", "r²SCAN+U single point with Berry-phase polarisation (10 atoms, 6×6×6 k-mesh, spin-polarised): 18 s on 4 vCPUs (Intel Xeon).", "r²SCAN+U single point with Berry-phase polarisation, 20 runs (10 atoms, 6×6×6 k-mesh, spin-polarised): 10 to 25 s each on 16 vCPUs (Intel Xeon), summing to 5.8 min.", "HSE06 single point (10 atoms, 50 k-points, spin-polarised): 19 s on 16 vCPUs (Intel Xeon).", "HSE06 DFPT permittivity and Born charges with their ground state (10 atoms, 50 k-points, further k-points of its own for the field's response, spin-polarised): 1.8 min on 16 vCPUs (Intel Xeon).", "PBEsol+U single point, 2 runs (10 atoms, spin-polarised): 8 s (98 k-points) and 26 s (432 k-points) on 4 vCPUs (Intel Xeon).", "PBEsol+U relaxation (10 atoms, 98 k-points, spin-polarised, 6 steps): 15 s on 4 vCPUs (Intel Xeon).", "PBEsol+U single point with band energies (10 atoms, 432 k-points, bands at 93 k-points, spin-polarised): 13 s on 16 vCPUs (Intel Xeon).", "PBEsol+U single point with band energies, 2 runs (10 atoms, 432 k-points, spin-polarised): 26 s (bands at 15 k-points) and 32 s (bands at 24 k-points) on 4 vCPUs (Intel Xeon).", "PBEsol+U DFPT Γ-point phonons, permittivity and Born charges with their ground state (10 atoms, 162 k-points, further k-points of its own for the field's response, spin-polarised): 49 s on 16 vCPUs (Intel Xeon).", "Together these used 3.2 vCPU-hours."]}}